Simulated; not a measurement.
{"formula": "PbCrIO6", "space_group": "P312", "property": "effective masses", "method": {"name": "r²SCAN without spin–orbit coupling or phonons, as the bare bands' conductivity masses, averaged over each edge's carriers at 300 K", "program": "The DFT code and BoltzTraP2 26.3.1", "known_error": "We have no test on magnets or on bands as narrow as its holes', whose masses depend strongly on the functional, and whose real carriers often hop as small polarons."}, "notes": ["A carrier's mass is the harmonic mean over directions.", "The distance to the next band is the least at one k-point, among the states within 0.1 eV of the edge.", "The masses are averaged over magnetic domains.", "Spin–orbit coupling on its heavy atoms can change the masses markedly.", "The moments are held in their order, which a real crystal may have lost at 300 K. Another order, even of nearly the same energy, can halve or double a heavy mass.", "The remaining notes are on the crystal's structure and ground state.", "With spin–orbit coupling a gap in r²SCAN is usually too narrow, so it needn't be nearer the real one than the gap without.", "r²SCAN can choose the wrong magnetic order, or give one to a crystal that really has none."], "caution": "Some of these results are doubtful; see the notes after them.", "structure": {"cell": {"a": 5.16, "c": 5.42}, "sites": [["Pb", "1a", 0, 0, 0], ["Cr", "1d", "1/3", "2/3", 0.5], ["I", "1f", "2/3", "1/3", 0.5], ["O", "6l", 0.3835, 0.0121, 0.697]], "relaxed_in": "r²SCAN", "starting_structure": "a calculated one from the Alexandria database"}, "values": {"electron_mass_mₑ": 1.4, "electron_masses_by_direction_mₑ": {"in the ab plane": 1.6, "along c": 1.1}, "electron_density_of_states_mass_mₑ": 1.5, "effective_density_of_conduction_states_at_300_K_per_cm3": 4.6e+19, "distance_to_the_next_conduction_band_of_its_spin_eV": 0.19, "hole_mass_mₑ": 7.2, "hole_masses_by_direction_mₑ": {"in the ab plane": 6.3, "along c": 10}, "hole_density_of_states_mass_mₑ": 11, "effective_density_of_valence_states_at_300_K_per_cm3": 8.9e+20, "distance_to_the_next_valence_band_of_its_spin_eV": 0.04}, "ground_state": {"method": "r²SCAN", "program": "dft", "energy_above_hull_meV_per_atom": 62, "magnetic_order": "antiferromagnetic"}, "notes_on_the_results": {"notes": ["HSE06 puts a band edge in another valley, so the masses may differ from these.", "The gap of these bands, 1.89 eV, is well under HSE06's, 3.35, but HSE06 can overstate the gaps of such compounds, so either may be the nearer.", "The magnetic cell is twice as large as the crystal's primitive cell. That folds the bands, so the next band can be the same one, brought from another wavevector.", "The remaining notes are on the crystal's structure and ground state.", "A non-collinear magnetic order, of which none was calculated, is likely to be lower.", "Without a U, the gap in r²SCAN of a compound with moments on an open d shell can be several times too narrow."]}, "run_times": {"this_property": ["r²SCAN single point with band energies, 6 runs (18 atoms, 256 k-points, spin-polarised): from 20 s (bands at 78 k-points) to 2.4 min (bands at 320 k-points) on 16 vCPUs, summing to 6.1 min.", "BoltzTraP2, band interpolation and Boltzmann transport (18 atoms, 10 bands, 385 irreducible k-points): 8 s on 4 vCPUs (AMD EPYC).", "Together these used 98 vCPU-minutes."]}}